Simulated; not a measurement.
{"formula": "MnGaAlSe4", "space_group": "I-4", "property": "Bader charges", "method": {"name": "r²SCAN+rVV10, with Bader's analysis of the density", "program": "our DFT code", "known_error": "In our tests on over 100 crystals, our DFT code's and VASP's mean charges of an element differed by 0.01 e in the median, and by about 0.3 e at most, in perchlorates, where our DFT code's match a calculation with all the electrons."}, "notes": ["A Bader charge is not an oxidation state: in a salt it's usually smaller, and in an alloy it also counts how the atoms share the space.", "Our own script averages the atoms' charges, and gives any maximum of the density on a bond between two like atoms of a non-metal or metalloid to those atoms.", "The remaining notes are on the crystal's structure and ground state.", "Without a U, the gap in r²SCAN+rVV10 of a compound with moments on an open d shell can be several times too narrow.", "r²SCAN+rVV10 can choose the wrong magnetic order, or give one to a crystal that really has none."], "values": {"mean_charges_e": {"Mn": 1.13, "Ga": 1.09, "Al": 2.22, "Se": -1.11}, "mean_basin_volumes_Å3": {"Mn": 15.2, "Ga": 14.4, "Al": 6.3, "Se": 34.1}}, "structure": {"cell": {"a": 5.668, "c": 10.735}, "sites": [["Mn", "2a", 0, 0, 0], ["Ga", "2b", 0, 0, 0.5], ["Al", "2c", 0, 0.5, 0.25], ["Se", "8g", 0.2343, 0.2471, 0.6352]], "relaxed_in": "r²SCAN+rVV10", "starting_structure": "a calculated one from the Open Quantum Materials Database"}, "ground_state": {"method": "r²SCAN+rVV10", "program": "our DFT code", "energy_above_hull_meV_per_atom": 0, "magnetic_order": "antiferromagnetic"}, "run_times": {"this_property": ["Our DFT code, r²SCAN+rVV10 single point with Bader charges (14 atoms, 128 k-points, spin-polarised): 62 s on 16 vCPUs (AMD EPYC)."]}}